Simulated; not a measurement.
{"formula": "Cs2LiCu2Br6", "space_group": "C2/m", "property": "magnetic ground state among collinear orders", "method": {"name": "r²SCAN+rVV10", "program": "dft", "known_error": "On oxides and halides that come out as metals without a U in our tests, it told rightly whether a magnet has a net moment or is an antiferromagnet in 25 of 44, and gave moments to 32 of 38 that have no magnetic order. Its competing phases and elements may have used any of our builds. Put on one zero, their energies agreed within 0.13 meV per atom in nine of ten, but about one magnetic run in fifty ended in another state."}, "notes": ["The moments are spins alone, and a site's is that within a sphere whose radius is about 0.4 of its atom's shortest bond.", "A label such as Br2 counts that element's sites, in the structure's order.", "r²SCAN binds monovalent Cu in halides too weakly against divalent Cu and the metal, by 0.3 to 0.5 eV for each Cu atom in our tests against measurement. So it makes the real CuCl, CuBr and CuI unstable, and halides with less Cu too stable.", "Without a U, r²SCAN+rVV10 can turn an insulating oxide or halide with moments into a metal.", "r²SCAN+rVV10 can give a metal moments that are too large, or that the real one lacks, and can choose the wrong order."], "caution": "Some of these results are doubtful; see the notes after them.", "values": {"magnetic_order": "ferromagnetic", "kind_of_order_is_decided_in_this_method": false, "net_moment_μB_per_formula_unit": 1.0, "magnetisation_T": 0.035, "site_moments_μB": {"Cu": 0.29, "Br2": 0.05}, "spin_polarisation_at_fermi_level_percent": -100, "whole_band_gap_of_the_insulating_spin_eV": 3.32, "list_of_orders": [{"order": "spins opposed in all of the Cu–Cu pairs at 2.79 Å, all at 5.81 Å and none at 5.90 Å", "energy_meV_per_magnetic_atom": -1.2}, {"order": "spins opposed in none of the Cu–Cu pairs at 2.79 Å, none at 5.81 Å and all at 5.90 Å", "energy_meV_per_magnetic_atom": -0.5}, {"order": "parallel spins", "energy_meV_per_magnetic_atom": 0}, {"order": "spins opposed in none of the Cu–Cu pairs at 2.79 Å, all at 5.81 Å and all at 5.90 Å", "energy_meV_per_magnetic_atom": 0.4}]}, "structure": {"cell": {"a": 13.555, "b": 7.418, "c": 7.807, "beta": 121.51}, "sites": [["Cs", "4i", 0.2377, 0, 0.7263], ["Li", "2a", 0, 0, 0], ["Cu", "4i", 0.4282, 0, 0.2915], ["Br", "4i", 0.2392, 0, 0.2194], ["Br", "8j", 0.0198, 0.2436, 0.2712]], "relaxed_in": "r²SCAN+rVV10", "starting_structure": "a calculated one from the Alexandria database"}, "ground_state": {"method": "r²SCAN+rVV10", "program": "dft", "energy_above_hull_meV_per_atom": 37}, "notes_on_the_results": {"notes": ["By their coarse meshes of k-points, the list's energies can be several meV off.", "The polarisation is averaged over about 0.1 eV, and is negative since it favours the minority spin.", "The crystal's relaxation moved far from the starting structure.", "The magnetic order is undecided, since the lowest states are too close to rank with confidence. One of them has opposed spins and no net moment, and the values are for another.", "This is the lowest state found from 19 collinear starts. The list's distances and energies, per Cu, are from rougher runs with fewer k-points, on the structure relaxed from parallel spins. With the full k-points, and relaxed only where that promised a gain, the best other state lies 0.1 meV per Cu higher. The list leaves out further states, from +0.8 up.", "The ground state's Fermi level lies about 0.3 eV below a gap of about 2.7 eV, with 1 hole between them for every 11 atoms. It is a half-metal, with its gap in the majority spin."]}}